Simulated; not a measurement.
{"formula": "Y8Al", "space_group": "I4/mmm", "property": "Bader charges", "method": {"name": "r²SCAN, with Bader's analysis of the density", "program": "our DFT code", "known_error": "In our tests on over 100 crystals, our DFT code's and VASP's mean charges of an element differed by 0.01 e in the median, and by about 0.3 e at most, in perchlorates, where our DFT code's match a calculation with all the electrons."}, "notes": ["Sites are numbered by element in the order of the structure's list, and are given only where an element's atoms differ by 0.05 e or more.", "A Bader charge is not an oxidation state: in a salt it's usually smaller, and in an alloy it also counts how the atoms share the space.", "Our own script averages the atoms' charges, and gives any maximum of the density on a bond between two like atoms of a non-metal or metalloid to those atoms."], "caution": "Some of these results are doubtful; see the notes after them.", "values": {"mean_charges_e": null}, "structure": {"cell": {"a": 10.766, "c": 4.832}, "sites": [["Y", "8h", 0.3414, 0.3414, 0], ["Y", "8i", 0.3307, 0, 0], ["Al", "2a", 0, 0, 0]], "relaxed_in": "r²SCAN", "starting_structure": "a calculated one from the Alexandria database"}, "ground_state": {"method": "r²SCAN", "program": "our DFT code", "energy_above_hull_meV_per_atom": 108, "magnetic_order": "antiferromagnetic", "kind_of_order_is_decided_in_this_method": false}, "notes_on_the_results": {"notes": ["A run for this analysis departs from the ground state's: a moment differs by 0.63 μB. So one of the two isn't converged, or they are in different states. For that reason its figures, which follow, don't count as the crystal's values.", "Bader charges, in e, as each element's mean: Y +0.37 and Al −2.20.", "The density has maxima away from the nuclei, whose 0.76 electrons per formula unit belong to no atom.", "Where an element's atoms differ, their charges by site are: Y1 +0.33 and Y2 +0.41.", "The atoms' regions have mean volumes, in Å³, of: Y 28.7 and Al 42.8. They leave out 3% of the cell, where the density is under 0.001 electrons per bohr³ or belongs to no atom.", "The remaining notes are on the crystal's structure and ground state.", "The magnetic order is undecided, since the lowest states are too close to rank with confidence. DFT often gives a metal weak moments that the real one lacks, so this one's may not be real.", "In its magnetic order, a distortion strains the crystal by up to 0.2% and shifts atoms by up to 0.01 Å, which is averaged out in the structure that is given."]}, "run_times": {"this_property": ["Our DFT code, r²SCAN single point with Bader charges (18 atoms, 180 k-points, spin-polarised): 12 min on 16 vCPUs (AMD EPYC)."]}}